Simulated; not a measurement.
{"material": "amorphous SiO₂/largely crystalline HfO₂ with an oxide layer of 50% Be and 50% C, at 3.6×10¹⁴ cations/cm²", "family": "thinner and thicker dipole layers between amorphous silica and largely crystalline hafnia", "design": {"dopant": "Be", "codopant": "C", "share": 50, "cations": 4}, "added_cations_1e14_per_cm2": {"Be": 1.81, "C": 1.81}, "method": "Learned potentials made this structure. NEP89 quenched the two films, and PET-MAD relaxed them, and then, with every mass set to 25 u, melted the middle of the stack at 5000 K, held it at 3200 K for 4.5 ps, cooled it to 1400 K in 9 ps and then to 100 K, and relaxed it. r²SCAN at 500 eV (PAW, Γ point, dipole correction) then relaxed it for up to 12 steps, towards 0.12 eV/Å. Atoms tagged 0 stayed where the potentials put them, and those tagged 2 moved as one body. The undoped stacks' and crystalline oxides' values were calculated beforehand in the DFT code, with the same PAW files. A threshold shift is the vacuum step of a blank, which is the same stack with a layer of HfO₂, less this stack's. In trials with C alone, at eight cations a cell, no chain of bonds joined the silica to the hafnia in 12 of 16 cells. The shift of such a cell is that of two separate faces with the oxide between them, and not of a bonded gate stack. About half of the carbon was free CO₂. The blank's layer has as many cations as this one. What HSE06 adds to the blank is taken from a blank with eight. No cell was tested for whether bonds still join the silica to the hafnia.", "check_against_measurements": "At this dose the method failed its check. With La, Al and Y, mean shifts from the blank were 0.165 V off, where predicting no shift gives 0.166, though the three came out in the measured order. From the stack with no layer, which wasn't the check's zero, they were 0.05 V off. The measured values were interpolated or scaled from other doses, and the other elements and quantities are unchecked at this one. No measured shift was compared for Be. No measured shift was compared for C.", "limits": "There is no silicon channel, gate metal or fixed charge, and the layer was put at the interface by hand. The potentials have no explicit long-range electrostatics. PET-MAD's energies favour large dipoles more than r²SCAN's do, so it probably exaggerates differences between layers. The slab's free faces can set its gap. The melt's height is fixed by an assumed volume for each oxide, which the added thickness mostly repeats.", "note": "This is one small glass. Its step scatters from glass to glass by 0.6 to 1.2 V, depending on the layer, so only the mean of many is a prediction. A state's shares are as the DFT code divides it among the atoms, and another division would give other shares.", "zero_of_the_shifts": "The blank only adds HfO₂ to HfO₂, which should shift nothing, yet its vacuum step lies 0.21 ± 0.05 V from that of the stack with no layer, for an unknown cause. So the zero of these shifts is unsure by about that much, and those from the blank were mostly more negative than the measured ones. This layer's mean shift is negative from the blank and positive from the stack with no layer, so the calculation doesn't show which way it moves a threshold.", "threshold_shift_of_all_cells_V": {"mean": -0.078, "standard_error": 0.097, "cells": 120, "mean_from_the_stack_with_no_layer": 0.145}, "r2SCAN": {"vacuum_step_hafnia_less_silica_eV": -1.731, "slab_gap_eV": 4.11, "highest_filled_state_shares": {"O": 0.94, "Si": 0.03, "Hf": 0.02, "C": 0.0, "Be": 0.01}, "lowest_empty_state_shares": {"O": 0.37, "Si": 0.0, "Hf": 0.61, "C": 0.01, "Be": 0.0}, "threshold_shift_V": 0.376, "largest_force_left_eV_per_angstrom": 0.119, "dopants": {"Be": {"effective_coordination_number": 2.95, "oxygen_bond_angstrom": 1.518, "share_of_its_oxygens_on_Si": 0.5, "share_of_its_oxygens_on_Hf": 0.83}, "C": {"effective_coordination_number": 2.49, "oxygen_bond_angstrom": 1.226, "share_of_its_oxygens_on_Si": 0.0, "share_of_its_oxygens_on_Hf": 0.6}}, "Si_O_Si_bridges": 42, "oxygens_on_one_Si": 12, "O_O_bonds": 0}, "structure_from_the_learned_potentials": {"cell_angstrom": [10.5, 10.5, 28.0], "elements": "O O O O O O Si Si O Si Si O Si Si O O O Si O O O O O Si O Si O O O O O O Si O O Si Si Si O Si O O O O Si O O O Si O O Si Si Si O Si O O O Si O Si O O O Si O O O Si O O O Hf O Hf O O Hf O O O O O Hf Hf O O O O O O Hf O Hf O O O O Hf O O O O O O Hf Hf Hf Hf O O Hf O O O Hf Hf O O O Hf O O O Hf Hf Hf O Hf O O O Hf Hf O O Hf O O O O O Hf C O O C O O Be Be O O", "tags": "0100101101011100000011111000011001011101100101010000111000100011111111112112211222121222121121121111222111121211222221222121222221211211121121111111111111", "positions_angstrom": [[6.141, 8.973, 7.536], [8.794, 3.63, 13.87], [9.391, 1.949, 9.296], [10.166, 5.298, 6.49], [1.053, 7.81, 10.067], [6.963, 2.756, 8.648], [8.351, 3.2, 9.43], [10.221, 0.375, 12.316], [1.742, 6.793, 5.718], [4.105, 8.665, 10.828], [8.683, 5.002, 7.096], [8.899, 0.502, 11.368], [7.93, 4.018, 12.486], [1.966, 7.748, 13.107], [5.403, 3.307, 6.69], [3.148, 7.397, 7.894], [1.824, 9.548, 8.219], [3.17, 6.574, 6.49], [3.683, 3.306, 8.668], [4.172, 9.455, 9.285], [5.283, 9.176, 11.854], [6.398, 3.648, 12.861], [9.117, 7.456, 10.723], [3.395, 3.509, 10.266], [4.284, 7.172, 10.249], [0.199, 6.823, 6.24], [8.494, 9.266, 6.812], [4.538, 7.1, 5.762], [6.724, 8.22, 5.24], [3.391, 2.246, 11.346], [10.386, 5.793, 14.685], [7.877, 6.436, 6.874], [0.592, 8.653, 8.806], [1.794, 3.806, 10.625], [10.077, 9.801, 9.289], [9.025, 0.431, 9.75], [0.044, 7.9, 11.316], [5.868, 8.111, 13.004], [7.638, 0.006, 9.05], [7.865, 6.79, 11.492], [5.045, 6.777, 12.691], [3.407, 5.007, 6.742], [8.854, 4.558, 8.669], [0.715, 6.948, 12.41], [5.357, 8.448, 6.179], [8.429, 5.536, 12.321], [4.016, 9.436, 6.521], [0.851, 1.404, 11.752], [8.147, 7.855, 6.03], [7.968, 3.675, 6.41], [6.979, 1.038, 6.703], [7.304, 10.127, 7.524], [1.848, 2.666, 11.843], [5.202, 5.882, 10.097], [5.989, 8.341, 14.622], [4.506, 4.257, 7.657], [0.11, 7.644, 7.642], [5.345, 5.358, 8.57], [7.416, 7.932, 12.528], [3.329, 9.028, 7.969], [9.567, 7.525, 5.262], [6.842, 2.643, 7.038], [8.189, 3.348, 11.04], [9.983, 0.679, 13.872], [2.852, 8.552, 11.982], [5.794, 4.255, 14.269], [4.418, 4.651, 10.836], [2.704, 6.427, 13.77], [6.731, 6.228, 10.499], [9.338, 4.594, 15.102], [0.137, 9.334, 12.07], [1.699, 3.389, 13.288], [10.408, 3.526, 22.758], [0.302, 7.476, 15.777], [6.61, 5.648, 14.39], [10.406, 10.216, 21.232], [5.156, 9.098, 20.945], [6.654, 5.034, 19.044], [5.349, 6.497, 18.612], [5.156, 6.376, 20.746], [5.157, 3.846, 20.936], [6.904, 3.526, 22.755], [4.182, 4.564, 14.122], [8.656, 9.101, 20.939], [5.3, 0.902, 18.661], [6.906, 4.964, 21.226], [10.409, 6.332, 22.697], [10.404, 1.082, 22.709], [3.435, 0.232, 19.249], [1.655, 9.096, 20.94], [10.197, 10.201, 19.099], [3.467, 5.54, 18.976], [1.655, 7.624, 22.329], [8.806, 7.963, 16.018], [1.519, 0.691, 18.59], [8.657, 3.851, 20.943], [8.493, 2.611, 16.971], [6.14, 3.284, 15.482], [0.013, 3.559, 15.666], [8.634, 1.342, 18.666], [5.164, 1.125, 20.748], [8.656, 6.378, 20.743], [3.403, 8.772, 22.76], [1.689, 6.187, 16.522], [4.659, 9.816, 17.302], [8.756, 0.014, 16.963], [6.729, 3.761, 17.346], [1.656, 2.377, 22.334], [8.736, 8.778, 17.968], [5.156, 7.625, 22.332], [0.111, 7.841, 17.85], [4.864, 2.569, 17.607], [10.408, 4.962, 21.226], [3.407, 6.329, 22.701], [1.661, 6.373, 20.743], [10.404, 8.773, 22.756], [3.406, 10.21, 21.231], [6.942, 6.967, 15.803], [6.905, 6.332, 22.7], [6.906, 8.774, 22.758], [8.657, 1.131, 20.748], [9.555, 1.417, 15.64], [1.658, 3.844, 20.939], [6.959, 7.717, 17.876], [3.407, 3.523, 22.756], [3.407, 4.962, 21.226], [8.655, 7.628, 22.328], [5.158, 2.378, 22.33], [3.409, 1.081, 22.701], [0.759, 3.452, 17.646], [1.652, 1.124, 20.751], [7.087, 10.277, 19.048], [2.379, 2.529, 18.414], [6.906, 10.216, 21.233], [2.019, 4.664, 14.735], [0.652, 1.289, 16.763], [5.609, 5.699, 16.818], [8.657, 2.378, 22.335], [6.893, 2.312, 18.855], [5.256, 0.93, 13.828], [6.911, 1.084, 22.708], [2.402, 9.653, 17.282], [10.389, 2.303, 18.997], [1.757, 6.555, 18.535], [6.32, 0.931, 14.258], [8.307, 5.136, 16.236], [0.457, 5.064, 18.796], [3.569, 9.191, 17.548], [1.378, 8.481, 14.451], [7.408, 0.895, 14.677], [4.086, 5.919, 13.368], [3.437, 3.002, 17.382], [2.569, 3.699, 16.336], [3.625, 7.987, 18.086]]}, "structure_after_r2SCAN": {"cell_angstrom": [10.5, 10.5, 28.0], "elements": "O O O O O O Si Si O Si Si O Si Si O O O Si O O O O O Si O Si O O O O O O Si O O Si Si Si O Si O O O O Si O O O Si O O Si Si Si O Si O O O Si O Si O O O Si O O O Si O O O Hf O Hf O O Hf O O O O O Hf Hf O O O O O O Hf O Hf O O O O Hf O O O O O O Hf Hf Hf Hf O O Hf O O O Hf Hf O O O Hf O O O Hf Hf Hf O Hf O O O Hf Hf O O Hf O O O O O Hf C O O C O O Be Be O O", "tags": "0100101101011100000011111000011001011101100101010000111000100011111111112112211222121222121121121111222111121211222221222121222221211211121121111111111111", "positions_angstrom": [[6.141, 8.973, 7.536], [8.987, 3.451, 13.784], [9.391, 1.949, 9.296], [10.166, 5.298, 6.49], [1.115, 7.778, 10.018], [6.963, 2.756, 8.648], [8.361, 3.195, 9.408], [10.297, 0.228, 12.239], [1.742, 6.793, 5.718], [4.185, 8.636, 10.814], [8.683, 5.002, 7.096], [8.948, 0.47, 11.364], [8.062, 3.912, 12.475], [2.091, 7.541, 13.022], [5.403, 3.307, 6.69], [3.148, 7.397, 7.894], [1.824, 9.548, 8.219], [3.17, 6.574, 6.49], [3.683, 3.306, 8.668], [4.172, 9.455, 9.285], [5.346, 9.107, 11.883], [6.543, 3.473, 12.823], [9.208, 7.258, 10.64], [3.422, 3.459, 10.265], [4.438, 7.172, 10.209], [0.199, 6.823, 6.24], [8.494, 9.266, 6.812], [4.538, 7.1, 5.762], [6.724, 8.22, 5.24], [3.496, 2.147, 11.274], [10.608, 5.55, 14.613], [7.877, 6.436, 6.874], [0.592, 8.653, 8.806], [1.82, 3.672, 10.654], [10.077, 9.801, 9.289], [9.029, 0.431, 9.743], [0.106, 7.746, 11.264], [5.986, 8.0, 12.967], [7.638, 0.006, 9.05], [7.962, 6.644, 11.455], [5.174, 6.662, 12.65], [3.407, 5.007, 6.742], [8.854, 4.558, 8.669], [0.817, 6.79, 12.324], [5.357, 8.448, 6.179], [8.538, 5.446, 12.359], [4.016, 9.436, 6.521], [0.981, 1.189, 11.663], [8.147, 7.855, 6.03], [7.968, 3.675, 6.41], [6.979, 1.038, 6.703], [7.304, 10.127, 7.524], [1.946, 2.473, 11.803], [5.263, 5.821, 10.113], [6.187, 8.156, 14.588], [4.506, 4.257, 7.657], [0.11, 7.644, 7.642], [5.345, 5.358, 8.57], [7.509, 7.845, 12.416], [3.329, 9.028, 7.969], [9.567, 7.525, 5.262], [6.842, 2.643, 7.038], [8.268, 3.322, 11.005], [10.123, 0.513, 13.799], [2.921, 8.437, 11.932], [5.949, 4.066, 14.227], [4.404, 4.634, 10.856], [2.825, 6.185, 13.605], [6.814, 6.029, 10.511], [9.563, 4.357, 15.033], [0.114, 9.166, 12.034], [1.84, 3.125, 13.277], [10.71, 3.178, 22.644], [0.53, 7.2, 15.72], [6.748, 5.464, 14.336], [10.708, 9.869, 21.119], [5.458, 8.751, 20.832], [6.936, 4.725, 18.938], [5.622, 6.206, 18.52], [5.458, 6.029, 20.632], [5.459, 3.499, 20.822], [7.206, 3.18, 22.642], [4.346, 4.384, 14.043], [8.958, 8.754, 20.826], [5.585, 0.565, 18.546], [7.208, 4.618, 21.113], [10.711, 5.985, 22.584], [10.706, 0.736, 22.596], [3.73, -0.116, 19.138], [1.957, 8.749, 20.827], [10.49, 9.889, 18.988], [3.74, 5.225, 18.882], [1.957, 7.277, 22.216], [9.043, 7.7, 15.958], [1.812, 0.368, 18.464], [8.959, 3.504, 20.83], [8.729, 2.342, 16.892], [6.316, 3.074, 15.412], [0.221, 3.317, 15.617], [8.914, 1.06, 18.582], [5.466, 0.778, 20.635], [8.958, 6.031, 20.63], [3.705, 8.425, 22.646], [1.946, 5.895, 16.426], [4.935, 9.496, 17.176], [9.05, -0.259, 16.88], [6.976, 3.464, 17.27], [1.958, 2.03, 22.221], [8.991, 8.5, 17.901], [5.458, 7.278, 22.219], [0.362, 7.52, 17.793], [5.138, 2.228, 17.502], [10.71, 4.616, 21.113], [3.709, 5.982, 22.588], [1.963, 6.026, 20.63], [10.706, 8.426, 22.643], [3.708, 9.863, 21.118], [7.156, 6.747, 15.738], [7.208, 5.986, 22.587], [7.209, 8.427, 22.645], [8.959, 0.784, 20.635], [9.814, 1.166, 15.591], [1.96, 3.497, 20.826], [7.209, 7.429, 17.816], [3.71, 3.176, 22.643], [3.709, 4.615, 21.113], [8.957, 7.281, 22.215], [5.46, 2.031, 22.217], [3.711, 0.734, 22.587], [1.068, 3.146, 17.551], [1.954, 0.777, 20.638], [7.402, 9.945, 18.934], [2.678, 2.191, 18.308], [7.208, 9.869, 21.12], [2.264, 4.427, 14.676], [0.95, 1.018, 16.645], [5.835, 5.432, 16.742], [8.959, 2.031, 22.222], [7.155, 1.989, 18.782], [5.299, 0.713, 14.035], [7.213, 0.736, 22.595], [2.682, 9.33, 17.156], [10.683, 1.992, 18.886], [2.035, 6.25, 18.441], [6.402, 0.704, 14.365], [8.514, 4.897, 16.145], [0.749, 4.746, 18.712], [3.848, 8.866, 17.414], [1.55, 8.245, 14.396], [7.526, 0.642, 14.686], [4.229, 5.72, 13.232], [3.714, 2.675, 17.267], [2.841, 3.41, 16.248], [3.904, 7.665, 17.956]]}, "run_times": ["melt and quench of 2 cells with the learned potential PET-MAD, 64 runs (154 atoms): 2,190 to 4,213 s each on 4 vCPUs (AMD EPYC, Intel Xeon).", "r²SCAN relaxation, 121 runs (154 atoms): 111 to 4,008 s each on 16 vCPUs (AMD EPYC, Intel Xeon).", "HSE06 single point, 4 runs (154 atoms): 328 to 388 s each on 16 vCPUs (AMD EPYC)."]}